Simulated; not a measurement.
{"formula": "La6AuSe5", "space_group": "C2/m", "property": "electric field gradients and quadrupole couplings", "method": {"name": "r²SCAN+rVV10", "program": "dft", "known_error": "In our tests on 74 crystals, 83 quadrupole couplings of various elements lay typically 10% from the measured ones, and within 25% four times in five, though small ones can be far off."}, "notes": ["Spin–orbit coupling is left out, which can move the gradients at and beside Au. In our tests it moved some heavy elements' by next to nothing, and Bi's in Bi₂Se₃ by over half."], "caution": "Some of these results are doubtful; see the notes after them.", "values": {"sites": null}, "structure": {"cell": {"a": 7.486, "b": 12.955, "c": 7.478, "beta": 109.49}, "sites": [["La", "4i", 0.2501, 0, 0.7496], ["La", "8j", 0.2504, 0.3331, 0.7507], ["Au", "2a", 0, 0, 0], ["Se", "2d", 0, 0.5, 0.5], ["Se", "4g", 0, 0.334, 0], ["Se", "4h", 0, 0.1682, 0.5]], "relaxed_in": "r²SCAN+rVV10", "starting_structure": "a calculated one from the Alexandria database"}, "ground_state": {"method": "r²SCAN+rVV10", "program": "dft", "energy_above_hull_meV_per_atom": 8, "magnetic_order": "none"}, "notes_on_the_results": {"notes": ["The gradients are for atoms at rest. Vzz is the tensor's principal value of largest size, in 10²¹ V/m², and η its asymmetry. C_Q is the size of eQVzz/h, for ¹⁹⁷Au, which has spin 3/2 and Q = +547 mb (Stone, IAEA, INDC(NDS)-0833, 2021). A site's number counts its element's sites in the structure's order. None is given as a value, since a gradient at Au didn't settle.", "The gradient at Au didn't settle, since its Vzz of about +2.56 changes by 1.29 on a coarser mesh of k-points.", "Vzz at other sites: La1 −3.79, La2 −3.95, Se1 −2.75 (with η = 0.97, so of unsure sign), Se2 +1.12, Se3 −1.67.", "At another element's site that isn't called unsure, a coarser mesh of k-points may change the gradient by up to a quarter, or by 0.04 × 10²¹ V/m² where it is small."]}, "run_times": {"this_property": ["r²SCAN+rVV10 single point with electric field gradients, 2 runs (12 atoms, 800 eV cutoff): 60 s (288 k-points) and 95 s (576 k-points) on 16 vCPUs (AMD EPYC)."]}}